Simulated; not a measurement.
{"formula": "CuCoO2", "space_group": "R-3m", "property": "spin–orbit splittings at the band edges", "method": {"name": "r²SCAN with spin–orbit coupling", "program": "dft", "known_error": "In our tests on 11 semiconductors with no atom heavier than tellurium, r²SCAN's split-off energies were typically 5% under the measured ones (in Carrier and Wei, arXiv:cond-mat/0403409), while its gaps are usually too narrow, and its spin splittings have had only one test against measurement (Sakano et al., arXiv:1205.3005)."}, "notes": ["The bands, and so the gap, were made self-consistent with spin–orbit coupling, with no atom moved.", "The crystal has an inversion, which with time reversal keeps every level twofold, so no band's spins are split.", "Coordinates of k are in the reciprocal axes of the conventional cell.", "The remaining notes are on the crystal's structure and ground state.", "r²SCAN+U puts Cu's and Ag's filled d levels too high, so such a compound's gap is typically 0.8 to 1.5 eV too narrow, and can close."], "structure": {"cell": {"a": 2.837, "c": 16.887}, "sites": [["Cu", "3a", 0, 0, 0], ["Co", "3b", 0, 0, 0.5], ["O", "6c", 0, 0, 0.1088]], "relaxed_in": "r²SCAN+U (U = 2.3 eV on Co)", "starting_structure": "a guess, made by putting other elements into another crystal's structure, and relaxing or resizing it with learned potentials"}, "values": {"r²SCAN_gap_without_the_coupling_eV": 1.04, "r²SCAN_gap_with_the_coupling_eV": 1.03, "valence_top_at": "near k = (0.31, 0.31, 1.5)", "conduction_bottom_at": "near k = (0, 0.32, 0.92)", "valence_spin_splitting_meV": 0, "valence_spin_splitting_coefficient_α_eV_Å": 0, "conduction_spin_splitting_meV": 0, "conduction_spin_splitting_coefficient_α_eV_Å": 0}, "ground_state": {"method": "r²SCAN+U", "program": "dft", "energy_above_hull_meV_per_atom": 0, "magnetic_order": "none"}, "notes_on_the_results": {"notes": ["Without the coupling, neither edge is a threefold level that lies clear of the other bands, so no split-off energy is given.", "The remaining notes are on the crystal's structure and ground state.", "The crystal's relaxation began in space group C2/m with 4 atoms in the primitive cell, and ended within 0.03 Å of the higher symmetry of space group R-3m."]}, "run_times": {"this_property": ["r²SCAN single point, 2 runs (4 atoms): 6 s (256 k-points) and 6 s (1,323 k-points) on 4 vCPUs (AMD EPYC).", "r²SCAN single point with band energies, 3 runs (4 atoms, 256 k-points): from 3 s (bands at 33 k-points) to 7 s (bands at 158 k-points) on 4 vCPUs (AMD EPYC), summing to 15 s.", "r²SCAN+SOC single point with band energies (4 atoms, 256 k-points, with a search for the band edges over many further k-points): 5 s on 4 vCPUs (AMD EPYC).", "Together these used 2.1 vCPU-minutes."]}}